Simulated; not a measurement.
{"property": "capture of carriers at a defect's level", "host": "monoclinic ZrO₂", "formula": "ZrO2", "space_group": "P2_1/c", "defect": "Ag on a site of Zr", "symbol": "Ag_Zr", "level": "(0/-1)", "series": ["Capture at the levels of Ag_Zr in monoclinic ZrO₂", "Capture at the (0/-1) level of Ag_Zr in monoclinic ZrO₂, alone and with a neighbouring defect", "Capture at the (0/-1) level of defects on a site of Zr in monoclinic ZrO₂", "Capture at the (0/-1) level of Ag on a cation's site, in several hosts"], "method": "Every value is calculated by DFT, and not measured, in our plane-wave PAW DFT code. Each is under its method's name: the screened hybrid HSE06; DD-r²SCAN, which is r²SCAN with a share of 1/ε∞ = 0.206 of unscreened exact exchange; the middle-range hybrid HISS; or plain r²SCAN, whose gap is too narrow. The cell has 144 sites, on r²SCAN's lattice, with one mean-value k-point and smooth cutoffs centred on 510 eV (HSE06 and HISS) and 540 eV (DD-r²SCAN and r²SCAN). Each charge's start came from a search of many sites, shapes and spins in r²SCAN and HSE06. HSE06 relaxed those starts. To find two states that a downhill path joins, one charge's structure is then given the other charge and relaxed. Each method relaxed both states at those spins, and followed each along the line through the minima, with closed shells kept unpolarised. Lower electronic states were searched for at both minima's structures, and not at the other points. The points take a looser SCF tolerance than the default, which moved a test's energy by under 0.2 meV. Where the carrier leaves its orbital on the defect, the difference of the two curves is extended as a straight line. Levels have Kumagai and Oba's correction (Phys. Rev. B 89, 195205), and count from that method's own band edges. The ions beyond the cell are added, as a second vibration that a point charge displaces, to the relaxation energies, Huang–Rhys factors, light, barriers and cross-sections. Cross-sections follow Alkauskas, Yan and Van de Walle (Phys. Rev. B 90, 075202), on each method's anharmonic curves. All take HSE06's electron–phonon coupling with the bands within 26 meV of the edge, uncorrected for the cell's charge, and a point charge's Sommerfeld factor at HSE06's harmonic mean mass. That analysis is by our own code. There is no spin–orbit coupling, dispersion term, vibrational entropy or narrowing of the gap by vibrations.", "lab_check": {"result": "This kind missed most of the marks that were set before it was compared with measurements. Only its levels passed. The figures are HSE06's, mostly for Si, Ge and GaN, and no gate oxide or silicon nitride was checked.", "levels": "Passed in HSE06 and DD-r²SCAN, and missed in the other two. 55 of 57 were found, and missed by 0.13 eV on average (10% of the gap), and by up to 0.67. DD-r²SCAN's missed by 0.13, HISS's by 0.18 and r²SCAN's by 0.28. Differences within a host missed by 0.14 eV, which is 90% of their mean size, though those over 0.2 eV had the right sign in 93% of pairs. The only three in oxides (Ga₂O₃ and ZnO) were all about 0.4 eV too shallow (34 to 71% of their depth). HSE06's gaps of GaN and AlN are 8% too narrow, and the other hybrids' 5 to 16% too wide. Oxides' gaps may be further off.", "relaxation_energies": "Missed. 20 were too large by 0.17 eV on average (53% of the measured mean), as an offset and not a factor, and the other hybrids' were larger still. In GaN about 0.07 eV of that comes from how the measured ones are defined. Changes within a host were good to 28%, and those over 0.1 eV had the right sign in 96% of pairs. Ten phonon energies were 37% too low, largely as they leave out the ions beyond the cell.", "light": "Missed. All 16 energies were too low, by 0.45 eV on average (17%; DD-r²SCAN's missed by 12% and HISS's by 11%) and by up to 1.3 in ZnO, though changes over 0.2 eV within a host all had the right sign. Ten widths in GaN were within 11% on average, but their order was unreliable.", "cross_sections": "Missed badly. 30 of 44 got a value. The 16 that release under three times their relaxation energy were off by a median factor of 10, and by up to 10⁵. The other 14 were off by a median factor of about 6,000, and by up to 10¹⁰ or more, nearly all too low, as were all 7 at attractive centres.", "barriers": "Missed. The cross-sections' own had a value for only 11, which missed by 0.02 eV on average, or as much as their size. Of the 16 classical barriers on the curves, 8 were under 0.1 eV, and the rest were 0.12 to 2.3 eV. So a high barrier or a small cross-section here doesn't show that the real capture is slow."}, "known_error": "A random sample, of 69 levels of 25 defects, was repeated in HSE06 in a cell about twice as large, at one k-point. In gaps over 2 eV the levels moved by 0.3% of the gap on average, the relaxation energies by 1.5% of their mean and the barriers by 5% of theirs. In narrower gaps those were 1.3%, 7% and 27%, the last mostly in a few cases. Cross-sections typically moved under twofold, but at worst by over 10⁵ (in Ge). By the later, fuller set of those repeats, about one in nine distances between the minima, and one in seven Huang–Rhys factors, moved by 10% or more. Searching 26 crossings in all coordinates changed their barriers by about 20% of their mean, and lowered 5 by over 0.1 eV. In a small cell, VASP's HSE06 repeated 172 sums of the two relaxation energies to 0.3% of their mean in the wider gaps, and to 0.5% in the narrower. In one more it ended in another electronic state, and was 55% higher. A barrier that rests on an extended curve is rough. Searching 47 defects again, with three times the random moves, found a state that was over 0.1 eV lower at 5 of their 154 stable charges (3%), all in oxides.", "definitions": "Q is the mass-weighted distance along the straight line from the higher charge's minimum (x = 0) to the lower's (x = 1). A charge's relaxation energy is its energy at the other's structure above its own minimum. Its phonon energy is from the cell's curvature along Q about that minimum, and its Huang–Rhys factor counts the phonons in its relaxation. A barrier on the curves is the least classical energy at which the two states meet, with the carrier at its band's edge. Tunnelling or a crossing off the line can make a real activation energy far lower, and a repulsive centre's field adds to it. Marcus's is (released − λ)²/4λ, for the mean relaxation energy λ, where the two are within twofold. A capture is inverted if it releases more than the final charge's relaxation energy. Light's energies are vertical ones, between the level and that band's edge. They're given where they lie in the gap and both charges keep the carrier on the defect, and don't show that it glows. A width is at half height, for a Gaussian. It takes one vibration along the line for all those in the cell, and so is narrower than they would give wherever soft and stiff ones both take part. A cross-section is for direct capture by many phonons alone, into one final structure, and is the coefficient over √(3kT/m), with the density-of-states mass. It leaves out capture through excited or hydrogen-like states, other vibrations, Auger capture and light, so a real one can be far larger. The carrier is taken to be in its band, though many oxides trap holes by themselves. A host's atom between the sites, with an empty site beside it, has sometimes just swung aside by about 1 Å, with its bonds whole. A small v is a vacancy.", "notes_with_values_in_HSE06_unless_they_name_another_method": ["In this host HSE06 traps a hole with no defect, about 0.18 eV from its band's edge. So a defect binds one only by as much as its level is deeper than that.", "Some of these results are doubtful; see the notes after them."], "band_gap_eV": {"HSE06": 5.29, "DD-r²SCAN": 6.01, "HISS": 6.14, "r²SCAN": 4.15}, "level_above_valence_band_eV": {"HSE06": 1.08, "DD-r²SCAN": 1.5, "HISS": 1.64, "r²SCAN": 0.39}, "distance_between_the_minima_u½Å": {"HSE06": 2.77, "DD-r²SCAN": 2.77, "HISS": 2.84, "r²SCAN": 2.53}, "longest_move_of_an_atom_Å": {"HSE06": 0.21, "DD-r²SCAN": 0.18, "HISS": 0.19, "r²SCAN": 0.21}, "part_of_each_relaxation_energy_from_ions_beyond_the_cell_eV": 0.27, "states": [{"charge": 0, "net_spin_μB": 1, "structure_in_HSE06": "One Ag lies 0.73 Å from a 7-fold site of Zr, with 4 O at 1.94 to 2.01 Å.", "relaxation_is_a_rough_one_from_an_extended_curve_in": "HSE06 and r²SCAN", "relaxation_energy_eV": {"HSE06": 1.25, "DD-r²SCAN": 1.31, "HISS": 1.48, "r²SCAN": 0.94}, "phonon_energy_meV": {"HSE06": 34, "DD-r²SCAN": 35, "HISS": 36, "r²SCAN": 32}, "Huang_Rhys_factor": {"HSE06": 32.0, "DD-r²SCAN": 33.0, "HISS": 37.0, "r²SCAN": 24.0}}, {"charge": -1, "net_spin_μB": 0, "structure_in_HSE06": "One Ag lies 0.74 Å from a 7-fold site of Zr, with 4 O at 1.94 to 2.01 Å.", "relaxation_energy_eV": {"HSE06": 1.49, "DD-r²SCAN": 1.5, "HISS": 1.57, "r²SCAN": 1.28}, "phonon_energy_meV": {"HSE06": 37, "DD-r²SCAN": 38, "HISS": 38, "r²SCAN": 36}, "Huang_Rhys_factor": {"HSE06": 36.0, "DD-r²SCAN": 36.0, "HISS": 37.0, "r²SCAN": 31.0}}], "electron_capture": {"reaction": "Ag_Zr(0) + e⁻ → Ag_Zr(-1)", "centre": "neutral", "energy_released_eV": {"HSE06": 4.21, "DD-r²SCAN": 4.51, "HISS": 4.5, "r²SCAN": 3.76}, "barrier_rests_on_an_extended_curve_in": "HSE06 and r²SCAN", "Marcus's_barrier_eV": {"HSE06": 1.47, "DD-r²SCAN": 1.72, "HISS": 1.45, "r²SCAN": 1.58}, "emitted_light_eV": {"HSE06": 2.72, "DD-r²SCAN": 3.02, "HISS": 2.92, "r²SCAN": 2.48}, "its_width_at_0_K_eV": {"HSE06": 0.62, "DD-r²SCAN": 0.61, "HISS": 0.62, "r²SCAN": 0.59}, "absorbed_light_that_frees_the_carrier_eV": {"DD-r²SCAN": 5.82, "HISS": 5.97}, "direct_multiphonon_cross_section_at_300_K_cm²": {"HSE06": "under 1e-24", "DD-r²SCAN": "under 1e-24", "HISS": "under 1e-24", "r²SCAN": "under 1e-24"}, "in_HSE06": {"coupling_eV_per_u½Å": 0.0041, "coupling_taken_at": "Ag_Zr(0)", "Sommerfeld_factor_at_300_K": 1.0}}, "hole_capture": {"reaction": "Ag_Zr(-1) + h⁺ → Ag_Zr(0)", "centre": "attractive", "energy_released_eV": {"HSE06": 1.08, "DD-r²SCAN": 1.5, "HISS": 1.64, "r²SCAN": 0.39}, "barrier_rests_on_an_extended_curve_in": "HSE06, DD-r²SCAN, HISS and r²SCAN", "barrier_on_the_curves_eV": {"HSE06": 0.01, "DD-r²SCAN": 0.01, "HISS": 0.01, "r²SCAN": 0.09}, "Marcus's_barrier_eV": {"HSE06": 0.02, "DD-r²SCAN": 0.0, "HISS": 0.0, "r²SCAN": 0.12}, "emitted_light_eV": {"DD-r²SCAN": 0.19, "HISS": 0.16}, "absorbed_light_that_frees_the_carrier_eV": {"HSE06": 2.57, "DD-r²SCAN": 2.99, "HISS": 3.21, "r²SCAN": 1.67}, "doubts_on_the_cross_section": "A value over 1.3e-14 cm² passes what s-wave scattering allows at 300 K, so it only shows that the capture is very fast.", "direct_multiphonon_cross_section_at_300_K_cm²": {"HSE06": 1.3e-14, "DD-r²SCAN": 1.4e-14, "HISS": 1.5e-14, "r²SCAN": 5.7e-16}, "its_range_among_the_hybrids_in_decades": 0.1, "in_HSE06": {"coupling_eV_per_u½Å": 0.0067, "coupling_taken_at": "Ag_Zr(0)", "Sommerfeld_factor_at_300_K": 13.0, "coefficient_at_300_K_cm³_per_s": 8.1e-08, "cross_section_cm²": {"150 K": 2.8e-14, "450 K": 7.5e-15}, "its_activation_energy_near_300_K_eV": -0.03}}, "agreement_between_methods": {"the_level_lies": {"in the gap's lower half": "HSE06, DD-r²SCAN, HISS and r²SCAN"}, "the_lower_barrier_on_the_curves_is": {"the hole's": "HSE06, DD-r²SCAN, HISS and r²SCAN"}, "the_electron's_capture_is": {"inverted": "HSE06, DD-r²SCAN, HISS and r²SCAN"}, "the_hole's_capture_is": {"not inverted": "HSE06 and r²SCAN", "inverted": "DD-r²SCAN and HISS"}, "range_of_λ_among_the_hybrids_as_percent_of_its_mean": 11}, "atoms_in_HSE06": {"orbital_that_takes_the_carrier": "By Löwdin's projections at x = 0.5 and one k-point, which can make like atoms differ, it has 64% on O6 (mostly p) and 15% on O9 (mostly p), and 5% on the half of the atoms that is furthest from the defect.", "bonds_and_near_distances_that_change_most_Å_from_0_to_-1": ["O6–O9 2.37 → 2.71", "O6–Zr1 2.122 → 1.947", "Zr2–O11 2.179 → 2.330", "Zr1–O10 2.209 → 2.339", "Zr2–O6 2.082 → 1.957", "O7–Zr1 2.124 → 2.243", "Zr2–O8 2.130 → 2.186"], "columns": "atom | place at x = 0, in Å from the defect's middle | move to x = 1, in Å | moments at x = 0 and 1, in μB | Bader charges likewise", "nearest_atoms": ["Ag1 | 0.00 0.00 0.00 | 0.00 -0.01 0.01 | 0.01 0.00 | 1.29 1.29", "O1 | -0.86 -1.73 -0.05 | -0.02 0.00 0.06 | 0.01 0.00 | -1.15 -1.15", "O2 | -1.46 0.95 -0.94 | -0.02 0.00 0.07 | 0.02 0.00 | -1.17 -1.17", "O3 | 1.00 1.54 0.76 | 0.00 0.00 0.00 | 0.00 0.00 | -1.23 -1.23", "O4 | 1.37 -1.06 1.01 | 0.01 -0.01 0.00 | 0.00 0.00 | -1.21 -1.22", "O5 | 1.97 -1.31 -1.79 | 0.07 0.01 0.01 | 0.02 0.00 | -1.34 -1.35", "O6 | -0.40 -0.69 -2.91 | -0.07 -0.08 0.17 | 0.74 0.00 | -0.84 -1.27", "Zr1 | -2.22 0.41 -2.88 | 0.13 -0.09 0.04 | 0.01 0.00 | 2.73 2.72", "Zr2 | 0.84 -2.31 -3.30 | -0.10 0.11 0.02 | 0.00 0.00 | 2.73 2.71", "O7 | -3.73 1.51 -1.87 | 0.01 -0.01 0.01 | 0.00 0.00 | -1.38 -1.39", "O8 | 1.39 -3.81 -1.89 | -0.03 0.04 0.00 | 0.00 0.00 | -1.39 -1.39", "O9 | -0.08 -1.51 -5.10 | 0.07 -0.11 -0.16 | 0.17 0.00 | -1.26 -1.34", "O10 | -3.32 1.43 -4.50 | 0.02 -0.01 -0.01 | 0.00 0.00 | -1.39 -1.39", "O11 | 1.85 -3.80 -4.53 | 0.01 -0.02 0.00 | 0.00 0.00 | -1.39 -1.39"]}, "curves_in_HSE06": {"columns": "x | Q in u½Å | the cell's energy in eV above its own minimum, of Ag_Zr(0) | of Ag_Zr(-1). Brackets mark a point that the curve leaves out, as one charge's electrons are changing their state there or before it, and a dash one that wasn't obtained.", "points": ["-1.47 | -4.07 | 2.615 | –", "-1.09 | -3.03 | 1.411 | (4.727)", "-0.73 | -2.02 | 0.609 | 3.427", "-0.36 | -1.01 | 0.149 | 2.237", "0.00 | 0.00 | 0.000 | 1.221", "0.25 | 0.69 | 0.067 | 0.690", "0.50 | 1.38 | 0.259 | 0.308", "0.75 | 2.08 | 0.560 | 0.077", "1.00 | 2.77 | (0.905) | 0.000", "1.34 | 3.70 | (1.096) | 0.142", "1.69 | 4.68 | – | 0.602", "2.05 | 5.69 | – | 1.401", "2.43 | 6.74 | – | 2.599"]}, "host_crystal": {"primitive_cell_Å": ["5.1534 0.0000 -0.0098", "0.0000 5.2249 0.0000", "-0.8617 0.0000 5.2606"], "supercell_matrix": [[-1, -2, -1], [1, -2, 1], [-2, 1, 1]], "nearest_image_Å": 12.5, "means_over_directions_in_r²SCAN": {"optical_permittivity": 4.86, "static_permittivity": 20.1, "mean_longitudinal_optical_phonon_meV": 87}, "masses_of_one_band_and_valley_in_HSE06": {"electron": {"density_of_states": 3.1, "harmonic_mean": 1.4}, "hole": {"density_of_states": 3.3, "harmonic_mean": 2.6}}}, "notes_on_the_results": {"notes_with_values_in_HSE06_unless_they_name_another_method": ["Ag_Zr(0) is never the lowest charge (a negative U), by at least 0.31 eV: +1 and -1 are equal at 1.39 eV from the valence band's edge.", "The search for starts, in HSE06 or r²SCAN, met a state a little under its own lowest Ag_Zr(0), at this charge or another, in which the host had rearranged further or another defect had formed. That state wasn't taken as a start."]}, "run_times": ["HSE06 relaxation and search for lower electronic states in our DFT code, 3 runs (144 atoms): 27 to 37 s each on one H100.", "HSE06 in our DFT code: both charges' relaxations, the points of both curves, and the searches for lower electronic states (144 atoms): 218 s on one H100.", "HSE06 relaxation of the perfect supercell, and band edges in the primitive cell, in our DFT code (144 atoms): 16 s on one H200.", "HSE06 electron–phonon couplings with the band edges in our DFT code (144 atoms): 133 s on one H100.", "DD-r²SCAN in our DFT code: both charges' relaxations, the points of both curves, and the searches for lower electronic states (144 atoms): 332 s on one H100.", "DD-r²SCAN relaxation of the perfect supercell, and band edges in the primitive cell, in our DFT code (144 atoms): 24 s on one H200.", "HISS in our DFT code: both charges' relaxations, the points of both curves, and the searches for lower electronic states (144 atoms): 291 s on one H100.", "HISS relaxation of the perfect supercell, and band edges in the primitive cell, in our DFT code (144 atoms): 33 s on one H200.", "r²SCAN in our DFT code: both charges' relaxations, the points of both curves, and the searches for lower electronic states (144 atoms): 1,022 s on 32 vCPUs (AMD EPYC 9755).", "r²SCAN relaxation of the perfect supercell, and band edges in the primitive cell, in our DFT code (144 atoms): 12 s on 32 vCPUs (AMD EPYC)."]}